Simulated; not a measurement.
{"formula": "BaPdSi2", "space_group": "Cmcm", "property": "plasma frequency and Fermi velocity", "method": {"name": "r²SCAN", "program": "The DFT code and BoltzTraP2 26.3.1", "known_error": "In our tests on 28 metals, its plasma frequencies missed the measured ones by 13% in the median and were mostly too high, most of all in the magnets Fe and FeSn, at 1.7 and 2.6 times the measured."}, "notes": ["BoltzTraP2 interpolated the bands from 216 irreducible k-points. The sums over the Fermi surface are at 300 K, without spin–orbit coupling. The plasma frequency is Drude's, unscreened. All electrons are taken to have one mean free path λ, which isn't calculated. Correlations that make electrons heavier are left out."], "values": {"plasma_frequency_eV": 4.36, "rms_fermi_velocity_1e5_m_per_s": 5.32, "resistivity_times_mean_free_path_1e-16_ohm_m2": 14.7, "lowest_plasma_frequency_eV": 2.44, "highest_plasma_frequency_eV": 5.55, "resistivity_times_mean_free_path_along_best_axis_1e-16_ohm_m2": 9.09, "resistivity_times_mean_free_path_along_worst_axis_1e-16_ohm_m2": 40.3}, "structure": {"cell": {"a": 4.682, "b": 18.111, "c": 4.172}, "sites": [["Ba", "4c", 0, 0.1068, 0.25], ["Pd", "4c", 0, 0.3181, 0.25], ["Si", "4c", 0, 0.4629, 0.25], ["Si", "4c", 0, 0.7505, 0.25]], "relaxed_in": "r²SCAN", "starting_structure": "a guess, made by putting other elements into a known structure and scaling its cell"}, "ground_state": {"method": "r²SCAN", "program": "dft", "energy_above_hull_meV_per_atom": 106, "magnetic_order": "none"}, "notes_on_the_results": {"notes": ["The plasma frequency is 5.55 eV along c, 4.52 along a and 2.44 along b, with a root mean square of 4.36. On their own k-mesh, these sums have 0.57 states per eV and atom at the Fermi level.", "The resistivity times λ is 9.09 × 10⁻¹⁶ Ω m² along c, 14.5 along a and 40.3 along b, with a harmonic mean of 14.7.", "The remaining notes are on the crystal's structure and ground state.", "Another structure of this formula, one from OQMD in space group Pmmn, lies 86 meV per atom below the crystal."]}, "run_times": {"this_property": ["r²SCAN single point with band energies (8 atoms, 270 k-points, bands at 85 k-points): 27 s on 4 vCPUs (Intel Xeon).", "r²SCAN single point with band energies, 2 runs (8 atoms, 270 k-points): 7 s (bands at 320 k-points) and 15 s (bands at 216 k-points) on 16 vCPUs.", "BoltzTraP2, band interpolation and Boltzmann transport, 2 runs (8 atoms, 5 bands): 5 s (85 irreducible k-points) and 5 s (216 irreducible k-points) on 4 vCPUs (AMD EPYC).", "Together these used 8.3 vCPU-minutes."]}}